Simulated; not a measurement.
{"formula": "CsDyCdSe3", "space_group": "Cmcm", "property": "lattice thermal conductivity", "of": {"temperature_K": 600}, "method": {"name": "the phonons' Boltzmann equation with three-phonon, four-phonon and isotope scattering, and wave-like tunnelling between branches, on forces from r²SCAN+rVV10", "program": "Our DFT code, phono3py 4.13 and FourPhonon 1.3, with our own scripts for the force constants", "known_error": "In our test of r²SCAN near 300 K on 7 crystals with such strongly damped phonons, it was typically a factor of 1.4 from the measured value, and mostly too low."}, "notes": ["The conductivity is a mean over directions, for the perfect lattice as it is at 0 K, whether or not that survives to this temperature.", "The force constants were fitted to the forces in 118 randomly displaced supercells, with Born charges found by perturbation theory in our DFT code with r²SCAN.", "The strongest bonds set the cubic forces' share, which says little of a loosely held atom.", "The carriers' medians are weighted by the heat that each mode carries, and that of the free path needn't be the product of the other two. These medians follow whichever modes still carry the heat, so more scattering can raise them.", "The carriers' speed along a direction is only its part that way, and the figures that name no direction are of the mean.", "Branches are counted from the lowest at each wavevector.", "The phonons' mesh has 750 wavevectors, and a listed mode's share of the heat is that of all its equivalent wavevectors together. The modes nearest Γ also stand for the longer waves that the mesh misses, so their shares, and those of the lowest frequencies, depend on the mesh. The four-phonon rates are sampled at random, so the lifetime and share of a mode that is scattered mostly that way can be far off.", "Tunnelling between branches is in the conductivity, and is left out of the shares of the heat and of the medians.", "The 4f levels of Dy, which scatter phonons and hold heat in a real crystal, are left out.", "An element's sites are numbered in the order in which the structure lists them.", "Wavevectors q are in the reciprocal axes of the conventional cell. After ≡ comes the shortest equivalent one.", "Our tests of these vibrations against measurement had no crystal with a partly filled 4f shell in the core.", "The remaining notes are on the crystal's structure and ground state.", "Dy is calculated as trivalent, with its 4f electrons held in the core, so their moment and levels are left out. Its PAW file is pslibrary's, regenerated with an added f projector that was set by agreement with VASP.", "The gap in r²SCAN+rVV10 is usually too narrow, but the 4f levels that are left out, above all Pr's and Tb's, can really lie inside a wide gap, and make the real one narrower still."], "caution": "Some of these results are doubtful; see the notes after them.", "values": {"conductivity_W_per_m_K": 0.67, "conductivity_by_axis_W_per_m_K": {"a": 0.96, "b": 0.32, "c": 0.73}, "isotopically_pure_conductivity_W_per_m_K": 0.67, "conductivity_in_100_nm_grains_W_per_m_K": 0.59, "conductivity_by_axis_within_one_100_nm_grain_W_per_m_K": {"a": 0.83, "b": 0.28, "c": 0.65}, "frequency_below_which_heat_is_carried_in_100_nm_grains_cm-1": {"50%": 40, "90%": 122}, "percent_of_heat_by_the_lowest_three_branches_in_100_nm_grains": 49, "lattice_thermal_diffusivity_mm2_per_s": 0.5, "isochoric_heat_capacity_MJ_per_m3_K": 1.33, "heat_carriers": {"median_free_path_nm": 6.2, "median_speed_km_per_s": 1.5, "median_lifetime_ps": 4.4, "percent_of_heat_capacity_that_carries_half_the_heat": 2.0}, "heat_carriers_along_the_best_direction": {"median_speed_km_per_s": 1.2, "median_lifetime_ps": 4.1, "percent_of_heat_capacity_that_carries_half_the_heat": 1.6}, "heat_carriers_along_the_worst_direction": {"median_speed_km_per_s": 0.83, "median_lifetime_ps": 6.1, "percent_of_heat_capacity_that_carries_half_the_heat": 0.52}, "frequency_below_which_heat_is_carried_cm-1": {"50%": 35, "90%": 104}, "percent_of_heat_by_frequency_cm-1": {"0 to 20": 22, "20 to 40": 34, "40 to 60": 20, "60 to 80": 8, "80 to 100": 6, "100 to 120": 2, "120 to 140": 3, "140 to 160": 2, "over 160": 4}, "percent_of_heat_by_branch": {"1": 12, "2": 20, "3": 23, "4": 8, "5": 4, "6": 3, "7 to 36": 30}, "modes_that_carry_the_most_heat": [{"branch": 3, "at": "q = (1/15, 0, 0)", "equivalent_wavevectors": 2, "frequency_cm-1": 18, "speed_km_per_s": 3.2, "lifetime_ps": 40, "percent_of_heat": 4.2}, {"branch": 2, "at": "q = (0, 0, 1/5)", "equivalent_wavevectors": 2, "frequency_cm-1": 12, "speed_km_per_s": 1.9, "lifetime_ps": 45, "percent_of_heat": 2.1}, {"branch": 3, "at": "q = (0, 0, 1/5)", "equivalent_wavevectors": 2, "frequency_cm-1": 22, "speed_km_per_s": 3.3, "lifetime_ps": 13, "percent_of_heat": 1.8}, {"branch": 2, "at": "q = (1/15, 0, 0)", "equivalent_wavevectors": 2, "frequency_cm-1": 10, "speed_km_per_s": 2.0, "lifetime_ps": 45, "percent_of_heat": 1.7}, {"branch": 2, "at": "q = (1/15, 0, 1/5)", "equivalent_wavevectors": 4, "frequency_cm-1": 17, "speed_km_per_s": 2.0, "lifetime_ps": 21, "percent_of_heat": 1.6}, {"branch": 3, "at": "q = (1/15, 1/5, 1/5)", "equivalent_wavevectors": 8, "frequency_cm-1": 28, "speed_km_per_s": 2.9, "lifetime_ps": 5.7, "percent_of_heat": 1.5}, {"branch": 3, "at": "q = (1/15, 1/5, 0)", "equivalent_wavevectors": 4, "frequency_cm-1": 20, "speed_km_per_s": 3.0, "lifetime_ps": 9.8, "percent_of_heat": 1.5}, {"branch": 3, "at": "q = (0, 1/5, 0)", "equivalent_wavevectors": 2, "frequency_cm-1": 10, "speed_km_per_s": 2.4, "lifetime_ps": 34, "percent_of_heat": 1.5}], "heat_capacity_weighted_anharmonic_linewidth_percent_of_frequency": 4.5, "that_linewidth_without_four_phonon_scattering_percent": 2.9, "cubic_forces_at_classical_thermal_displacements_percent_of_harmonic": 30, "four_phonon_percent_of_heat_carrying_phonons_scattering": 23, "tunnelling_percent_of_conductivity": 16}, "structure": {"cell": {"a": 4.239, "b": 15.825, "c": 11.058}, "sites": [["Cs", "4c", 0, 0.257, 0.25], ["Dy", "4a", 0, 0, 0], ["Cd", "4c", 0, 0.543, 0.25], ["Se", "4c", 0, 0.9407, 0.25], ["Se", "8f", 0, 0.3792, 0.5439]], "relaxed_in": "r²SCAN+rVV10", "starting_structure": "a measured one from the Crystallography Open Database"}, "ground_state": {"method": "r²SCAN+rVV10", "program": "our DFT code", "energy_above_hull_meV_per_atom": 0, "magnetic_order_without_4f_moments": "none"}, "notes_on_the_results": {"notes": ["The conductivity would be 33% higher without four-phonon scattering, and 1% lower in the relaxation-time approximation.", "Our own correction for the longest sound waves, which phono3py's mesh samples poorly, gives 9% of the conductivity.", "The grains' walls are taken to scatter every phonon. The conductivity in grains includes 0.10 W/(m K) of tunnelling, which was calculated again with the walls' scattering added to the modes' widths. The values by axis within one grain include tunnelling.", "Tunnelling isn't calculated again for the mean values without four-phonon scattering and with one isotope of each element, but is held at 0.10 W/(m K).", "By the fitted force constants, the lowest optical mode at Γ is 38 cm⁻¹, with 37% of its kinetic energy on Cs, 34% on Dy and 27% on Se (20% on Se2); and the lowest mode of the waves that double the cell, at the zone-boundary point q = (1, 0, 0) ≡ (0, 1, 0), is 21 cm⁻¹, moving the atoms mostly along c, with 41% of its kinetic energy on Se (23% on Se2 and 18% on Se1), 38% on Dy and 21% on Cd. Under 40 cm⁻¹ the fit can be off by tens of cm⁻¹, and can hide a weak instability. A mode can be low because its atoms are heavy, so these shares needn't show which atom is held most loosely.", "At 600 K its phonons are strongly damped. Heat then also shifts their frequencies, which is left out, and can change the value by a third or more.", "A separate calculation of its harmonic spectrum, by frozen waves, found no imaginary mode at its own wavevectors."]}, "run_times": {"this_property": ["Drawing of randomly displaced supercells: 2 s on 4 vCPUs (AMD EPYC).", "Our DFT code, r²SCAN+rVV10 single point, 122 runs: from 10 s (48 atoms, 4 k-points) to 81 s (60 atoms, 12 k-points) on 16 vCPUs (AMD EPYC), summing to 52 min.", "Our DFT code, r²SCAN DFPT permittivity and Born charges with their ground state (12 atoms, 40 k-points, 80-point k-mesh for the field's response in a reduced basis): 3.3 min on 16 vCPUs (Intel Xeon).", "phono3py and FourPhonon, phonon Boltzmann transport with three-phonon scattering and randomly sampled four-phonon processes, after a fit of force constants to given forces (12 atoms, 750 three-phonon q-points): 3.5 min on 16 vCPUs (AMD EPYC).", "Together these used 16 vCPU-hours."]}}